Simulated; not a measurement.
{"formula": "Hf2TaAg", "space_group": "P4/mmm", "property": "optical response and colour of a metal", "method": {"name": "r²SCAN", "program": "dft", "known_error": "In our tests on 21 metals, its reflectance near 633 nm missed the measured one by 4 percentage points in the median, but by 19 to 28 in copper, TiN and AuAl₂, and in an earlier test by 38 in VN."}, "notes": ["The spectrum is that of independent particles, without local fields or spin–orbit coupling. The free electrons' damping isn't calculated, but taken as 0.1 eV. The transitions between bands are smeared by 0.1 eV, and their lifetimes, which would smooth peaks and dips, are left out.", "A reflectance is a flat surface's at normal incidence, and the colour is that of its mirror reflection in daylight. They and ε are means over polarisations. The film is free-standing and has that mean ε, and the sunlight is AM1.5G. The sphere is far smaller than the wavelength, and a value for a range is a mean over photon energy.", "r²SCAN puts the filled d bands of Ag too high, so any transitions from them begin too low, in a true metal by some tenths of an eV.", "The lowest plasmon is taken as the first energy at which ε₁ rises through zero with an ε₂ under 2, or under 5 if that zero is sharp. The strongest peak of energy loss can lie far higher. Over 8 eV ε₁ often grazes zero, so the plasmon can be many eV wide, and another zero could have counted. Its energy hasn't been tested against measurement."], "structure": {"cell": {"a": 3.151, "c": 8.021}, "sites": [["Hf", "2g", 0, 0, 0.2473], ["Ta", "1c", 0.5, 0.5, 0], ["Ag", "1d", 0.5, 0.5, 0.5]], "relaxed_in": "r²SCAN", "starting_structure": "a calculated one from the Alexandria database"}, "values": {"unscreened_plasma_energy_of_free_electrons_eV": 3.99, "least_unscreened_plasma_energy_over_polarisations_eV": 2.51, "polarisation_of_plasmon_and_onset": "across c", "lowest_plasmon_eV": 14.73, "interband_onset_eV": null, "reflectance_percent": {"450 nm": 57, "550 nm": 63, "633 nm": 66, "650 nm": 66}, "permittivity_at_633_nm": {"ε1": -8.2, "ε2": 30}, "interband_ε2": {"0.5 eV": 68, "0.75 eV": 58, "1 eV": 41, "1.25 eV": 30, "1.5 eV": 29, "2 eV": 28, "3 eV": 9.6, "5 eV": 7.5}, "plasmonic_quality_−ε1/ε2_at_633_nm": 0.28, "colour_CIELAB": {"L*": 84, "a*": 0, "b*": 6, "C*": 6}, "sunlight_absorbed_by_an_opaque_piece_percent": 38, "daylight_through_a_10_nm_film_percent": 20, "width_of_hyperbolic_range_eV": 0.0, "absorption_of_a_small_sphere_in_water_um2_per_um3": {"400 to 700 nm": 17, "700 to 1350 nm": 4.2}, "mean_interband_ε2_from_800_to_2500_nm": 44}, "ground_state": {"method": "r²SCAN", "program": "dft", "energy_above_hull_meV_per_atom": 101, "magnetic_order": "none"}, "notes_on_the_results": {"notes": ["The free electrons' plasma energy is 3.99 eV (4.5 across c and 2.5 along c). The plasmon is given for light polarised across c, where the crystal conducts best. That polarisation's ε₁ first rises through zero at 1.45 eV, but with an ε₂ of 30 that is too damped to count as a plasmon. The lowest zero that is sharp, or has little loss, is the plasmon at 14.73 eV.", "For light polarised across c, the ε₂ of the transitions between bands is already over 1 at 0.3 eV, the lowest energy that is looked at, so no onset is given. A clear window, in which it stays under 1 just above the plasmon, is looked for only where the plasmon lies under 5 eV.", "The absorption of a small sphere of it in water has no strong, clear peak between 0.5 and 5 eV, but rises to 59 μm² per μm³ by 5 eV. The sphere's plasmon needs ε₁ near −3.5 and a small ε₂.", "From 0.3 eV, the lowest energy that is looked at, to 0.89 eV, ε₁ is negative for one polarisation and positive for another, and that is the widest of several such stretches. But to count as hyperbolic it has to be larger in size than ε₂ in both, and no such range is 0.05 eV wide. Within that stretch it comes nearest at 0.68 eV, where ε is −27 + 72i across c and 23 + 63i along c."]}, "run_times": {"this_property": ["r²SCAN single point with independent-particle optics (4 atoms, 726 k-points, 363-point k-mesh for the optics, 82 bands, k·p interpolation between the k-points): 39 s on 4 vCPUs (AMD EPYC)."]}}